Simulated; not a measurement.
{"formula": "In3AlAs4", "space_group": "P-43m", "property": "a dopant's or impurity's charge states, levels and formation energy", "of": {"defect": "interstitial Mg"}, "series": ["Guests between the atoms in In3AlAs4 (P-43m)", "Mg between the atoms in different crystals"], "results": {"r²SCAN+rVV10": {"method": {"name": "r²SCAN+rVV10 supercell at one k-point, searched from several starting structures in PBEsol, corrected for its size, and set against HSE06's band edges, with the energies of the states that are stable or nearly so from a larger supercell of 96 atoms at four k-points", "program": "VASP 6.6.1 for the supercells and the alignment of the band edges, and our DFT code for the host's permittivities, gap in HSE06 and competing phases, with our own scripts for the search, the relaxations and the size correction", "known_error": "As it's run here, against 10 measured levels of interstitials (all in Si or Ge), this method was 0.08 eV off on average, or 7% of the gap (18% at worst), where guessing mid-gap is 27% off. Any that it didn't find in the gap (2) count as at its edge. That passed our mark. The tests of the method as it's run here weren't blind: the calculation, and our rules for which values count, were refined after results on those cases had been seen, though nothing was fitted to them. Formation energies were checked only for 8 interstitial 3d metals in Si, and were 0.43 eV (16%) from measured ones on average, and mostly too low.", "formation_energies": "They are VASP's, all lowered by 0.02 eV, which is our DFT code's difference from it on single points at a charge of +2, each with its own elements. That is because VASP's PAW files here are lighter."}, "values": {"host_band_gap_in_HSE06_eV": 1.04, "stable_charges": [2, 1, 0], "further_charges_may_be_stable": true, "transition_levels": [{"charges": "+2/+1", "rests_on": "a hydrogen-like model with r²SCAN's band mass", "above_valence_band_eV": 1.01, "below_conduction_band_eV": 0.02, "kind": "shallow donor"}, {"charges": "+1/0", "rests_on": "a hydrogen-like model with r²SCAN's band mass", "above_valence_band_eV": 1.03, "below_conduction_band_eV": 0.0, "kind": "shallow donor"}], "formation_energy_with_fermi_level_at_valence_band_top_eV": {"+2": -0.26, "+1": 0.75, "0": 1.78}, "formation_energy_with_fermi_level_in_mid_gap_eV": 0.77, "growth_for_these_energies": {"favours_the_defect": "most", "chemical_potentials_from_elements_at_0_K_eV": {"Mg": -0.82}, "in_equilibrium_with": ["the phases into which the crystal would decompose, in its place", "elemental In", "solid InAs from the Materials Project", "solid Mg₃As₂ from the Materials Project"]}}, "bader_charges": {"method": "Bader's partition of r²SCAN+rVV10's density in our DFT code, on VASP's structures and spins, in units of e. They are usually much smaller than formal charges.", "by_the_cell's_charge": {"+2": {"guest": 1.63, "nearest_neighbours": [{"element": "In", "count": 4, "mean_charge": 0.8, "in_the_perfect_crystal": 0.84}, {"element": "Al", "count": 2, "mean_charge": 2.05, "in_the_perfect_crystal": 2.08}, {"element": "As", "count": 4, "mean_charge": -1.36, "in_the_perfect_crystal": -1.15}]}}}, "second_code": {"method": "Our DFT code repeated the stable states in r²SCAN+rVV10 as single points on VASP's structures and spins, with its own PAW files and its own energies of the elements. It then searched each for a lower electronic state, with the spin free and the atoms held. The structures, the band edges, any change in a larger supercell and any hydrogen-like estimate are taken from the first calculation, so those aren't checked.", "formation_energy_from_the_elements_in_mid_gap": {"VASP_eV": -0.02, "dft_eV": -0.04}, "search_by_charge": {"+2": "It found no state more than 0.05 eV lower."}}}, "HSE06": {"method": {"name": "HSE06 supercell at one k-point, with the atoms relaxed from where r²SCAN+rVV10 left them after a search in PBEsol, and corrected for its size, with r²SCAN+rVV10's changes of energy in a larger supercell of 96 atoms at four k-points", "program": "Our DFT code, after the semilocal runs in VASP 6.6.1, with our own scripts for the search, the relaxations and the size correction", "known_error": "As it's run here, against 9 measured levels of interstitials (all in Si or Ge), this method was 0.13 eV off on average, or 12% of the gap (28% at worst), where guessing mid-gap is 26% off. Any that it didn't find in the gap (2) count as at its edge. That missed our pass mark, since it lacked over a fifth of the levels. It gave no value for 1 more. The tests of the method as it's run here weren't blind: the calculation, and our rules for which values count, were refined after results on those cases had been seen, though nothing was fitted to them."}, "values": {"host_band_gap_eV": 1.04, "stable_charges": [2, 1, 0], "further_charges_may_be_stable": true, "transition_levels": [{"charges": "+2/+1", "rests_on": "a hydrogen-like model with r²SCAN's band mass", "above_valence_band_eV": 1.02, "below_conduction_band_eV": 0.02, "kind": "shallow donor"}, {"charges": "+1/0", "rests_on": "a hydrogen-like model with r²SCAN's band mass", "above_valence_band_eV": 1.04, "below_conduction_band_eV": 0.0, "kind": "shallow donor"}]}}, "DD-RSH-CAM": {"method": {"name": "DD-RSH-CAM supercell at one k-point, with the atoms relaxed from where r²SCAN+rVV10 left them after a search in PBEsol, and corrected for its size, with r²SCAN+rVV10's changes of energy in a larger supercell of 96 atoms at four k-points", "program": "Our DFT code, after the semilocal runs in VASP 6.6.1, with our own scripts for the search, the relaxations and the size correction", "known_error": "As it's run here, against 9 measured levels of interstitials (all in Si or Ge), this method was 0.23 eV off on average, or 20% of the gap (54% at worst), and mostly too high, where guessing mid-gap is 26% off. Any that it didn't find in the gap (2) count as at its edge. That missed our pass mark, since it lacked over a fifth of the levels. It gave no value for 1 more. The tests of the method as it's run here weren't blind: the calculation, and our rules for which values count, were refined after results on those cases had been seen, though nothing was fitted to them."}, "values": {"host_band_gap_eV": 1.15, "stable_charges": [2, 1, 0], "further_charges_may_be_stable": true, "transition_levels": [{"charges": "+2/+1", "rests_on": "a hydrogen-like model with r²SCAN's band mass", "above_valence_band_eV": 1.13, "below_conduction_band_eV": 0.02, "kind": "shallow donor"}, {"charges": "+1/0", "rests_on": "a hydrogen-like model with r²SCAN's band mass", "above_valence_band_eV": 1.15, "below_conduction_band_eV": 0.0, "kind": "shallow donor"}]}}}, "agreement": "The functionals r²SCAN+rVV10, HSE06 and DD-RSH-CAM agree that this defect can turn positive (a donor level), and that it is stable at a charge of +2, +1 and 0. A level counts here however deep it is, and needn't dope the crystal. Further charges may be stable in each. Of the levels that can be compared, (+2/+1) differs most: r²SCAN+rVV10, HSE06 and DD-RSH-CAM make it shallow by the same hydrogen-like model, and differ by 1% of the gap. These results aren't independent: the hybrids start from r²SCAN+rVV10's structures and spins, or from each other's, and try no other charge, and r²SCAN+rVV10 takes HSE06's band edges.", "formation_energy_from_the_elements_in_mid_gap": {"about": "The guest comes from its element at 0 K, and any atom that it replaces returns to its own, so no compound limits their chemical potentials. The Fermi level is in the middle of HSE06's gap, and each method has its own lowest charge there. The elements have r²SCAN's structures and magnetic orders in each method, but for weak moments and moves worth under 0.05 eV, and any change that r²SCAN found in a larger supercell is added in each. Unless it's noted otherwise, the r²SCAN and rev-vdW-DF2 values are VASP's, shifted by our DFT code's difference from it on single points in r²SCAN. The HSE06 value comes from the same code and supercells as its levels, with no dispersion forces. The rev-vdW-DF2 value comes from single points in VASP on r²SCAN's structures and spins, at each charge within 0.5 eV of the lowest in r²SCAN. HSE06's and rev-vdW-DF2's formation energies haven't been checked against measurements.", "r²SCAN+rVV10": {"program": "VASP, shifted towards our DFT code", "charge": 2, "energy_eV": -0.04}, "HSE06": {"program": "our DFT code", "charge": 2, "energy_eV": 0.03, "by_charge_with_fermi_level_at_valence_band_top_eV": {"+2": -1.01}}, "rev-vdW-DF2": {"program": "VASP, shifted towards our DFT code", "charge": 2, "energy_eV": 0.09}, "agreement": {"on_the_sign": "too near zero to tell", "spread_eV": 0.13}}, "explaining_quantities": {"about": "These are for the first supercell, and the charges that came out stable, except those whose energy is only an estimate. Each functional relaxes from the last one's structure, and stops once it's predicted to gain under 8 meV more (16 in r²SCAN, after its first step), so distances may be a few hundredths of an Å off its own minimum, or still the last one's. One k-point can split bonds that should be equal, by as much as 6% for a soft centre in a narrow gap, and so a splitting of that size doesn't show a real distortion. A guest's move off its site may be false too. Orbitals are Kohn–Sham ones at the supercell's one k-point, which misses the band edges, and count from that functional's own valence-band top with no correction for the cell's charge, so they aren't transition levels. The nearest atoms needn't all be bonded.", "host_band_edges_on_r²SCAN+rVV10's_structure_with_the_mean_potentials_aligned": {"r²SCAN+rVV10": {"valence_band_top_eV": 0.0, "conduction_band_bottom_eV": 0.74}, "HSE06": {"valence_band_top_eV": -0.17, "conduction_band_bottom_eV": 0.87}}, "host_static_permittivity_in_r²SCAN_principal_values": [13.6, 13.6, 13.6], "r²SCAN+rVV10": {"moments_and_shares": "within VASP's atomic spheres", "by_charge": {"+2": {"no_atom_moved_in_this_functional": true, "nearest_atoms_Å": {"As": [2.6, 2.6, 2.6, 2.6], "Al": [3.07, 3.08], "In": [3.11, 3.11, 3.12, 3.12]}, "largest_move_of_a_host_atom_Å": 0.13, "the_cell's_moment_μB": 0, "highest_filled_orbital": {"eV": -0.57, "percent_on_the_guest": 0}, "lowest_empty_orbital": {"eV": 1.74, "percent_on_the_guest": 7}}}}, "HSE06": {"moments_and_shares": "Hirshfeld's and Voronoi's, in our DFT code", "by_charge": {"+2": {"nearest_atoms_Å": {"As": [2.59, 2.59, 2.59, 2.59], "Al": [3.08, 3.08], "In": [3.11, 3.12, 3.12, 3.12]}, "largest_move_of_a_host_atom_Å": 0.13, "the_cell's_moment_μB": 0, "highest_filled_orbital": {"eV": -0.62, "percent_on_the_guest": 0}, "lowest_empty_orbital": {"eV": 2.08, "percent_on_the_guest": 10}}}}, "DD-RSH-CAM": {"moments_and_shares": "Hirshfeld's and Voronoi's, in our DFT code", "by_charge": {"+2": {"nearest_atoms_Å": {"As": [2.59, 2.59, 2.59, 2.59], "Al": [3.08, 3.08], "In": [3.11, 3.12, 3.12, 3.12]}, "largest_move_of_a_host_atom_Å": 0.13, "the_cell's_moment_μB": 0, "highest_filled_orbital": {"eV": -0.61, "percent_on_the_guest": 0}, "lowest_empty_orbital": {"eV": 2.13, "percent_on_the_guest": 10}}}}}, "structure": {"host": {"relaxed_in": "r²SCAN+rVV10", "relaxed_by": "our DFT code", "cell": {"a": 5.973}, "sites": [["In", "3c", 0, 0.5, 0.5], ["Al", "1a", 0, 0, 0], ["As", "4e", 0.2392, 0.2392, 0.2392]], "starting_structure": "an ordered model of a disordered alloy, made by putting other elements into a structure from the Materials Project or the Crystallography Open Database and relaxing it with the learned potential PET-OMat"}, "defect_in_r²SCAN+rVV10": {"supercell_vectors_Å": [[-5.973, -5.973, 5.973], [-5.973, 5.973, 5.973], [-5.973, 0.0, -11.945]], "the_16_nearest_atoms_from_the_guest_by_charge_Å": {"+2": [["As", 1.58, -1.46, 1.46], ["As", 1.58, 1.45, -1.46], ["As", -1.59, -1.46, -1.46], ["As", -1.58, 1.46, 1.47], ["Al", 3.07, 0.01, 0.01], ["Al", -3.08, 0.0, -0.01], ["In", 0.0, 3.11, 0.0], ["In", 0.0, -3.11, 0.0], ["In", -0.01, -0.01, 3.12], ["In", 0.0, 0.0, -3.12], ["As", 4.43, 1.44, 1.46], ["As", -4.44, 1.43, -1.45], ["As", 4.46, -1.43, -1.42], ["As", -4.46, -1.43, 1.42], ["As", 1.57, 4.56, 1.46], ["As", 1.57, 1.45, 4.56]]}}}, "notes": {"on all the methods": ["Charges from +2 to 0 were calculated, in a supercell of 48 atoms whose images lie 10.3 Å apart. There, at one mean-value k-point, away from Γ, VASP relaxed 27 defect structures with PBEsol, and then, with r²SCAN+rVV10, the best at each charge that the defect held. A relaxation stops, often at its first step in the second functional, once it is predicted to gain under 4 meV more in the first or 8 meV in the second (16 after its first step), and that gain is counted. One that runs out of steps may have up to 50 meV left. The size correction (after Kumagai and Oba) uses a static permittivity of 13.6. Of the structures in PBEsol, 12 began from random places, at a charge of +2. Where PBEsol left other forms near the best there, the lowest few were relaxed in r²SCAN+rVV10 too. Last, one in PBEsol began from the best structure of a nearby charge. That stage found no clearly lower state that is counted.", "No run was made at a negative charge, since the search stops where PBEsol shows no level of the defect's own for more electrons, so such a state isn't ruled out.", "Only its likeliest places and some random ones were calculated, so a lower one may have been missed.", "A guest that takes a host atom's site, and leaves that atom between the others, can count as this defect too, but the search often misses such forms. The values aren't compared with those of the two as separate defects, which may cost less.", "Only the nearest neighbours are listed, so longer bonds may be left out.", "Every value leaves out spin–orbit coupling, which in r²SCAN+rVV10 narrows the host's gap by 0.10 eV (14%).", "The host was relaxed with its symmetry kept. On a coarser k-mesh that both codes took, VASP's gap with the supercell's PAW files differs from our DFT code's in HSE06 by −0.013 eV (−1.3%), and in DD-RSH-CAM by −0.074 eV (−6.4%). The conduction-band bottom is set by our DFT code's gap, so depths below it from VASP's cells would change by as much against VASP's own.", "DD-RSH-CAM's share of exact exchange comes from the electronic permittivity in r²SCAN, and wasn't made self-consistent. Fitted to the screening in the random-phase approximation on r²SCAN's bands, its inverse range is 1.17 Å⁻¹.", "The search can still miss a lower structure. In 91 settled defects of a random sample, twelve further random starting structures at each charge that they held lowered the least energy at some Fermi level by over 0.1 eV in 11, in r²SCAN's first supercell. The median of those falls was 0.4 eV (17% of the gap), and the largest 1.9 eV. Counting unstable charges too, 27 of 424 states fell by over 0.1 eV. This record's values include no such further random structures.", "To scale any error here, 0.1 eV is 9.6% of this crystal's gap in HSE06. The tests and other runs of ours that the methods' notes cite mostly used earlier builds of the programs."], "on r²SCAN+rVV10": ["Aligned by the mean electrostatic potential, HSE06's valence-band top lies 0.17 eV below r²SCAN+rVV10's, and its conduction-band bottom 0.13 eV above r²SCAN+rVV10's, whose gap is 0.74 eV with the supercell's settings. Unless it is said below, a deep level stays put while those edges move, so its depth changes by that edge's shift.", "With r²SCAN+rVV10, VASP also relaxed the states that are stable or nearly so in a larger supercell, of 96 atoms whose images lie 14.6 Å apart, and corrected them likewise. That changed their energies by −0.04 eV at +2. In that cell they and the perfect crystal were last relaxed with four k-points in place of one, which by itself changed their energies by up to 0.01 eV. The results include those changes, while the structures are the first cell's. Any other charge takes the change of the nearest one that was repeated. Counting from the valence-band top, the first cell alone gave (+2/+1) shallow, about 0.022 eV from the conduction-band bottom by a hydrogen-like model; (+1/0) shallow, under 0.01 eV from the conduction-band bottom by a hydrogen-like model.", "The level (+2/+1) is shallow: no deeper state of its electron was found by a search that began in PBEsol, and a hydrogen-like model with a calculated band mass of 0.076 free-electron masses binds it by roughly 0.022 eV. The level (+1/0) is shallow: no deeper state of its electron was found by a search that began in PBEsol, and a hydrogen-like model with a calculated band mass of 0.076 free-electron masses binds it by under 0.01 eV.", "At a charge of +2, it has 4 As at 2.60 Å, 2 Al at 3.07 Å and 4 In at 3.11 Å.", "These energies put the crystal 8 meV per atom above its competing phases of other formulas, which is within the functional's error, so it is taken as level with them, which narrows the chemical potentials' range or fixes them. From its element at 0 K, whatever else that would form, it costs 0.82 eV less.", "With the Fermi level less than 0.13 eV above the valence-band top its energy is below zero, so it would form until it had pushed the Fermi level back.", "The chemical potentials rest on energies at 0 K in r²SCAN+rVV10, by our DFT code, of the elements, the host and any competing phases, each relaxed within its symmetry and searched for lower magnetic states in small cells. Those phases were picked from lists of known and predicted crystals by earlier calculations and learned potentials' estimates, so one may have been missed. Unmeasured cells that seem to be only the host with a little of the guest weren't counted."], "on HSE06": ["Our DFT code then relaxed the perfect cell and three of the defect's structures in HSE06, on the same lattice but without dispersion forces. The perfect cell's atoms hardly moved. The valence-band top and the gap of 1.04 eV are HSE06's by our DFT code for the crystal's own cell, whose atoms were relaxed likewise, but on a k-mesh and with its symmetry kept. That hardly changed the gap.", "At each structure's end our DFT code searched for a lower electronic state, with the net spin free. The atoms were held in that search, so it can miss a state that is lower only once they have moved. For the states that count it found none more than 0.03 eV lower.", "With r²SCAN+rVV10, VASP also relaxed the states that are stable or nearly so in a larger supercell, of 96 atoms whose images lie 14.6 Å apart, and corrected them likewise. That changed their energies by −0.04 eV at +2. In that cell they and the perfect crystal were last relaxed with four k-points in place of one, which by itself changed their energies by up to 0.01 eV. HSE06 wasn't run in that cell, and its energies at those charges are given the same changes. Any other charge takes the change of the nearest one that was repeated.", "As the Fermi level rises through the gap, the defect's charge goes from +2 to +1, then 0. (+2/+1) is shallow: no deeper state of its electron was found, and a hydrogen-like model with a calculated band mass of 0.076 free-electron masses binds it by roughly 0.022 eV. (+1/0) is shallow: no deeper state of its electron was found, and a hydrogen-like model with a calculated band mass of 0.076 free-electron masses binds it by under 0.01 eV. No negative state was found to be stable in the gap.", "Counting from the valence-band top, the study from r²SCAN+rVV10's energies, in the same gap, has (+2/+1) shallow, about 0.022 eV from the conduction-band bottom by a hydrogen-like model; (+1/0) shallow, under 0.01 eV from the conduction-band bottom by a hydrogen-like model.", "At a charge of +2, it has 4 As at 2.59 Å, 2 Al at 3.08 Å and 4 In at 3.12 Å.", "The defect's own relaxation in HSE06 gained 0.00 eV at +2, 0.00 eV at +1 and 0.01 eV at 0.", "A shallow level's depth isn't the hybrid's own, since the model takes the mass and permittivity that the study in r²SCAN used."], "on DD-RSH-CAM": ["Our DFT code then relaxed the perfect cell and three of the defect's structures in DD-RSH-CAM, on the same lattice but without dispersion forces. The perfect cell's atoms hardly moved. The valence-band top and the gap of 1.15 eV are DD-RSH-CAM's by our DFT code for the crystal's own cell, whose atoms were relaxed likewise, but on a k-mesh and with its symmetry kept. That hardly changed the gap. DD-RSH-CAM's share of exact exchange falls from 100% at short range to 9% at long range, which is the inverse of the crystal's electronic permittivity, and is half way between at 0.4 Å.", "At each structure's end our DFT code searched for a lower electronic state, with the net spin free. The atoms were held in that search, so it can miss a state that is lower only once they have moved. For the states that count it found none more than 0.03 eV lower.", "With r²SCAN+rVV10, VASP also relaxed the states that are stable or nearly so in a larger supercell, of 96 atoms whose images lie 14.6 Å apart, and corrected them likewise. That changed their energies by −0.04 eV at +2. In that cell they and the perfect crystal were last relaxed with four k-points in place of one, which by itself changed their energies by up to 0.01 eV. DD-RSH-CAM wasn't run in that cell, and its energies at those charges are given the same changes. Any other charge takes the change of the nearest one that was repeated.", "As the Fermi level rises through the gap, the defect's charge goes from +2 to +1, then 0. (+2/+1) is shallow: no deeper state of its electron was found, and a hydrogen-like model with a calculated band mass of 0.076 free-electron masses binds it by roughly 0.022 eV. (+1/0) is shallow: no deeper state of its electron was found, and a hydrogen-like model with a calculated band mass of 0.076 free-electron masses binds it by under 0.01 eV. No negative state was found to be stable in the gap.", "Counting from the valence-band top, the study from r²SCAN+rVV10's energies, in HSE06's gap of 1.0 eV, has (+2/+1) shallow, about 0.022 eV from the conduction-band bottom by a hydrogen-like model; (+1/0) shallow, under 0.01 eV from the conduction-band bottom by a hydrogen-like model.", "At a charge of +2, it has 4 As at 2.59 Å, 2 Al at 3.08 Å and 4 In at 3.12 Å.", "The defect's own relaxation in DD-RSH-CAM gained 0.01 eV at +2, 0.00 eV at +1 and 0.01 eV at 0.", "A shallow level's depth isn't the hybrid's own, since the model takes the mass and permittivity that the study in r²SCAN used."]}, "run_times": ["HSE06 single point, with a search for lower states, in our DFT code (48 atoms): 138 s on 8 vCPUs (AMD EPYC).", "HSE06 relaxation, with a search for lower states, in our DFT code, 4 runs (48 to 49 atoms): 60 to 845 s each on 8 vCPUs (AMD EPYC, Intel Xeon).", "HSE06 band edges of the host in our DFT code (8 atoms): 7 s on 16 vCPUs (AMD EPYC).", "HSE06 relaxation of the host's own cell in our DFT code (8 atoms): 22 s on 8 vCPUs (Intel Xeon).", "HSE06 band edges of the host in our DFT code (8 atoms): 18 s on 8 vCPUs (AMD EPYC).", "DD-RSH-CAM single point, with a search for lower states, in our DFT code (48 atoms): 179 s on 8 vCPUs (AMD EPYC).", "DD-RSH-CAM relaxation, with a search for lower states, in our DFT code, 4 runs (48 to 49 atoms): 82 to 1,553 s each on 8 vCPUs (AMD EPYC, Intel Xeon).", "DD-RSH-CAM band edges of the host in our DFT code (8 atoms): 8 s on 16 vCPUs (AMD EPYC).", "DD-RSH-CAM relaxation of the host's own cell in our DFT code (8 atoms): 57 s on 8 vCPUs (Intel Xeon).", "DD-RSH-CAM band edges of the host in our DFT code (8 atoms): 63 s on 8 vCPUs (Intel Xeon).", "HSE06 single point of a reference in our DFT code (2 atoms): 17 s on 8 vCPUs (AMD EPYC).", "r²SCAN+rVV10 single point, with a search for lower states, in our DFT code, 2 runs (48 to 49 atoms): 31 to 58 s each on 8 vCPUs (AMD EPYC, Intel Xeon).", "r²SCAN+rVV10 single point of a reference in our DFT code (2 atoms): 4 s on 8 vCPUs (AMD EPYC)."]}